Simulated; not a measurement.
{"film": "amorphous MgAl₂O₄", "guest": "Ag", "charge": "0", "method": "Plane-wave PAW DFT in our DFT code, at Γ, in fixed periodic cells with one added atom of the guest. Many starts were proposed by a learned potential, and r²SCAN found every structure here, with a cutoff of 330 eV, coarse grids and a held total spin. Energies are single points at those structures, with a free spin and the program's search for lower electronic states, in r²SCAN, r²SCAN+rVV10 and PBEsol at 570 eV, and in HSE06 and DD-PBE0 at 510 eV. (The cutoffs are smooth, and the program's warnings quote their upper ends, 10% higher.) Another method may prefer another site, spin or path than r²SCAN's. DD-PBE0 is PBE0 with 1/ε∞ of exact exchange, here 0.36. A full shell with a wide gap was tested for a magnetic state only in r²SCAN. There is no spin–orbit coupling, and no thermal or zero-point term. A cell's highest filled and lowest empty Kohn–Sham levels are given where they lie at the guest, shifted for its images, which can put them outside the gap.", "cells": "The film is modelled by 6 periodic cells, with no surface, which were chosen from 8 for a low energy and a wide gap. First the learned potential PET-MAD-S 1.6 quenched them from the melt at a median rate of about 60 K/ps, with springs to keep hot anions from pairing. r²SCAN, in an earlier build of our DFT code, then aged each by keeping whichever of over 100 local disturbances lowered it, and r²SCAN+rVV10 relaxed it to zero stress. This record uses 2 of them.", "check_against_measurements": "This film and charge haven't been checked. In the method's main check, which it missed, singly charged ions' barriers in SiO₂ and As₂Se₃ were about a quarter too low. Six looser comparisons were from 56% too low to 31% too high, and four disputed or doubtful measurements were missed by factors of 2 to 9.", "known_errors": "Cells' barriers scatter by a median 21% of their mean. A missed chain leaves a barrier too high, and a missed site too low. Searched twice as hard from another seed, 11 barriers under 2.8 eV moved by a mean of 7% (37% at worst). Higher ones are usually too high: 11 moved by a mean of 12% (39% at worst), mostly downwards. The RPA, at r²SCAN's structures, differed from 113 full shells' barriers by a mean of 4%, and VASP's r²SCAN from 14 barriers by 1%. In cells four times as large, 9 barriers at charge +1 moved by a mean of 1.4%, and 3 other saddles weren't found again. Real films have rarer and deeper traps, and other defects, than a few small cells do.", "film_alone": {"atoms_in_a_cell": {"Al": 30, "Mg": 15, "O": 60}, "density_g_per_cm3": 3.11, "r²SCAN_permittivity_at_Γ_as_a_median_of_three_cells": {"static": 8.49, "optical": 2.79}, "gap_at_Γ_eV": {"r²SCAN": 4.29, "r²SCAN+rVV10": 4.22, "PBEsol": 3.54, "HSE06": 5.33, "DD-PBE0": 7.17}}, "definitions": "A cell's barrier is the highest top on the lowest chain of hops found that takes the guest from its lowest site to a site at least 10 Å away, and counts from the lowest site. The search, in r²SCAN, pulled the guest from the low sites in many directions, ran elastic bands between some of them, converged the saddles that mattered, and relaxed to both sides of each. The other methods were run only at the first site and r²SCAN's one or two highest tops, so they can miss their own highest. It's that atom's own barrier, with no field and no other defect. The charge is the whole cell's, and the barrier has no correction for its images. The film's strain energy is that of its atoms as they stand, with the guest taken away, over the untouched film. Its lasting change compares the last site with the first, each emptied and relaxed. Two of the film's atoms count as bonded up to 0.33 Å over their covalent radii's sum, unless both are Si, Ge, B or P and they share two or more N, O or C neighbours. A bond is listed as broken or made only if their distance also changes by over 0.5 Å, and a metal's contacts with metals, Si or Ge aren't listed.", "this_charge's_mean_energy_over_the_stablest_at_mid-gap_eV": {"r²SCAN": 1.34, "HSE06": 1.72}, "mean_barrier_eV": {"r²SCAN+rVV10": 2.49, "PBEsol": 2.26, "HSE06": 2.5, "DD-PBE0": 2.6}, "methods_spread_percent_of_r²SCAN's": 14, "methods_agree_on_the_cells'_order": false, "rates": {"about": "log₁₀ of the rate a second of such a move, from each method's mean barrier, with an assumed prefactor of 10¹³ a second, no field, and the film and the charge unchanged. An error of 0.2 eV is 1.5 powers of ten at 400 °C.", "100 °C": {"r²SCAN": -20.9, "r²SCAN+rVV10": -20.6, "PBEsol": -17.5, "HSE06": -20.8, "DD-PBE0": -22.1, "r²SCAN's_slowest_and_fastest_cells": [-23.7, -18.2]}, "400 °C": {"r²SCAN": -5.8, "r²SCAN+rVV10": -5.6, "PBEsol": -3.9, "HSE06": -5.7, "DD-PBE0": -6.5, "r²SCAN's_slowest_and_fastest_cells": [-7.4, -4.3]}}, "by_cell": {"cell 1": {"search": "4 paths that a learned potential proposed, 289 pulls and 14 bands met 78 sites and 40 converged saddles, in 9,991 force calls, of which the last 3,897 gained little or nothing.", "barrier_eV": {"r²SCAN+rVV10": 2.27, "PBEsol": 2.29, "DD-PBE0": 2.44}, "r²SCAN": {"lowest_site": {"film's_bonds_changed": {"made": {"Mg–O": 1}}, "guest's_Bader_charge_e": 0.01, "cell's_moment_μB": 1.0, "guest's_Hirshfeld_moment_μB": 0.29, "highest_filled_level": {"over_the_film's_valence_edge_eV": 3.05, "share_on_the_guest": 0.31}, "film's_strain_energy_eV": 0.6}, "highest_top": {"distance_from_the_lowest_site_Å": 6.5, "film's_bonds_changed_since_then": {"broken": {"Al–O": 1, "Mg–O": 6}, "made": {"Al–O": 5, "Mg–O": 4}}, "neighbours_Å": "O 2.14, O 2.45, O 2.47, Al 2.54, O 2.54, Al 2.59, Mg 3.14", "guest's_Bader_charge_e": -0.06, "cell's_moment_μB": 1.0, "guest's_Hirshfeld_moment_μB": 0.26, "highest_filled_level": {"over_the_film's_valence_edge_eV": 2.36, "share_on_the_guest": 0.27}, "lowest_empty_level": {"over_the_film's_valence_edge_eV": 3.22, "share_on_the_guest": 0.23}, "film's_strain_energy_eV": 3.42, "atoms_within_3.6_Å_of_the_guest_xyz": "O -1.85 0.78 -0.72; O 0.88 0.17 2.28; O 2.05 0.52 -1.27; Al 1.51 -1.23 -1.63; O -1.79 -0.91 1.55; Al 1.96 -1.00 1.36; Al -2.85 -0.69 -0.06; O 2.10 -2.05 -0.06; Al -0.80 -0.18 2.82; Al 1.33 2.12 -1.74; Al -1.96 2.43 -0.15; Mg -0.83 -2.97 0.58; O 0.51 -0.81 -3.05; O -1.00 2.77 1.29; O 1.17 3.21 -0.39; O -2.49 -2.46 -0.45"}, "hops": [{"top_eV": 1.98, "neighbours_at_the_top_Å": "O 2.15, O 2.35, Al 2.47, O 2.50, Mg 2.69, Mg 3.16", "next_site_eV": 1.64, "neighbours_there_Å": "O 2.19, O 2.27, O 2.37, Al 2.54, Mg 2.57, Mg 2.63", "guest_moves_Å": 4.0, "film's_largest_move_Å": 1.0, "lesser_sites_passed": 1}, {"top_eV": 1.82, "neighbours_at_the_top_Å": "O 2.24, O 2.25, Mg 2.48, O 2.57, Mg 2.63", "next_site_eV": 0.66, "neighbours_there_Å": "O 2.30, O 2.33, O 2.44, O 2.45, O 2.68, Mg 2.70", "guest_moves_Å": 3.1, "film's_largest_move_Å": 0.9}, {"top_eV": 0.91, "next_site_eV": 0.71, "neighbours_there_Å": "O 2.30, O 2.35, O 2.42, O 2.50, Al 2.64, Al 2.70, O 2.71, Mg 2.77", "guest_moves_Å": 0.1, "film's_largest_move_Å": 1.1, "lesser_sites_passed": 1}, {"neighbours_at_the_top_Å": "O 2.14, O 2.45, O 2.47, Al 2.54, O 2.54, Al 2.59, Mg 3.14", "next_site_eV": 0.28, "neighbours_there_Å": "O 2.46, Al 2.56, O 2.58, O 2.60, Al 2.67, Mg 2.83, Al 2.91, Al 3.03, Al 3.06", "guest_moves_Å": 5.6, "film's_largest_move_Å": 1.0, "lesser_sites_passed": 4}, {"top_eV": 2.23, "neighbours_at_the_top_Å": "O 2.05, O 2.18, Al 2.28", "next_site_eV": 0.44, "guest_moves_Å": 4.6, "film's_largest_move_Å": 1.1, "lesser_sites_passed": 2}, {"top_eV": 1.37, "neighbours_at_the_top_Å": "O 2.29, O 2.46, Al 2.63, Al 2.67, Al 3.01, Al 3.01", "next_site_eV": 1.02, "neighbours_there_Å": "O 2.36, O 2.41, O 2.45, Al 2.61, Al 2.62, Mg 2.89, Al 2.92", "guest_moves_Å": 2.4, "film's_largest_move_Å": 1.3}], "film's_bonds_changed_at_the_end": {"broken": {"Mg–O": 1}, "made": {"Mg–O": 1}}, "lasting_change_in_the_film_eV": 0.04}}, "cell 2": {"search": "153 pulls and 7 bands met 51 sites and 15 converged saddles, in 4,876 force calls, of which the last 3,630 gained little or nothing.", "barrier_eV": {"r²SCAN+rVV10": 2.7, "PBEsol": 2.23, "HSE06": 2.69, "DD-PBE0": 2.76}, "r²SCAN": {"lowest_site": {"film's_bonds_changed": "none", "neighbours_Å": "O 2.58, O 2.65, O 2.69, Mg 3.15, Al 3.22", "guest's_Bader_charge_e": 0.18, "cell's_moment_μB": 1.0, "guest's_Hirshfeld_moment_μB": 0.34, "highest_filled_level": {"over_the_film's_valence_edge_eV": 3.27, "share_on_the_guest": 0.35}, "film's_strain_energy_eV": 0.12, "atoms_within_3.6_Å_of_the_guest_xyz": "O 1.59 2.04 -0.01; O 0.00 1.05 2.43; O -1.10 0.43 -2.41; O 0.14 -2.25 -1.88; O -2.76 1.23 -0.09; Mg 1.91 1.43 1.86; O 1.56 0.57 -2.55; O 0.87 -2.79 1.04; O 2.71 -1.41 -0.61; Mg -3.06 -0.72 0.18; Al -1.18 -1.33 -2.60; Al -1.28 -0.07 2.95; Al 2.35 -1.88 1.14; Al -2.44 1.36 -1.80; Al 2.41 1.69 -1.57; O -2.43 -1.12 2.00; Mg 1.86 -1.42 -2.42; O -2.54 -1.71 -1.43; Al 0.49 -3.34 -0.57; O 3.19 -0.19 1.48"}, "highest_top": {"distance_from_the_lowest_site_Å": 9.8, "film's_bonds_changed_since_then": {"broken": {"Mg–O": 1}, "made": {"Mg–O": 1}}, "guest's_Bader_charge_e": 0.39, "cell's_moment_μB": 1.0, "guest's_Hirshfeld_moment_μB": 0.1, "film's_strain_energy_eV": 1.51, "atoms_within_3.6_Å_of_the_guest_xyz": "O -1.96 -0.71 0.55; O 0.01 1.42 -1.81; O 1.20 -1.31 -1.54; O 2.11 -0.71 1.08; O -0.19 0.89 2.34; Mg -1.87 1.29 1.24; Al 0.47 -0.14 -2.63; Al 2.56 -0.58 -0.64; Al 1.65 0.71 2.06; O 2.60 1.13 -0.92; Al -1.82 -2.26 1.23; O -2.75 1.31 -0.93; O -1.18 -0.59 -2.95; Al -1.64 1.83 -2.21; O -0.27 -3.05 1.56; Al -3.45 -0.19 -0.28; Mg 1.73 -2.66 1.39; Al 1.60 2.28 -2.19; O 1.81 2.43 1.89"}, "hops": [{"top_eV": 1.86, "neighbours_at_the_top_Å": "O 2.27, O 2.38, Mg 2.55, O 2.58, Al 2.64, O 2.65, Al 2.68", "next_site_eV": 1.0, "neighbours_there_Å": "O 2.24, O 2.34, O 2.49, O 2.54, Al 2.62, Mg 2.68", "guest_moves_Å": 4.6, "film's_largest_move_Å": 0.5, "lesser_sites_passed": 2}, {"top_eV": 2.65, "neighbours_at_the_top_Å": "O 2.25, O 2.36, O 2.37, Al 2.54, Mg 2.54, O 2.66, O 2.70, Mg 2.73", "next_site_eV": 1.63, "neighbours_there_Å": "O 2.27, O 2.44, O 2.49, O 2.52, Mg 2.59, Al 2.68, Mg 2.75", "guest_moves_Å": 3.6, "film's_largest_move_Å": 1.7, "lesser_sites_passed": 2}, {"next_site_eV": 1.91, "guest_moves_Å": 4.0, "film's_largest_move_Å": 1.6}], "film's_bonds_changed_at_the_end": {"made": {"Mg–O": 1}}, "lasting_change_in_the_film_eV": 0.0}}}, "doubts": ["Some of these results are doubtful; see the notes after them."], "notes_on_the_results": {"doubts": ["At the highest top in cell 2, in r²SCAN, r²SCAN+rVV10, PBEsol and HSE06, an electron lies in the film, away from the guest.", "At the highest top in cell 2, in DD-PBE0, much of the spin lies in the film, away from the guest.", "At the highest top in cell 2, the program questions the state or energy in HSE06 and DD-PBE0 (gap_may_close)."]}, "run_times": ["further relaxations at one charge, in r²SCAN at the searches' cutoff, in our DFT code, 2 runs (106 atoms): 71 to 88 s each on one H100.", "a stretch of the search for hops, in r²SCAN at the searches' cutoff, in our DFT code, 3 runs (106 atoms): 454 to 1,019 s each on one H100.", "searches for saddles and their ends with a learned potential, and not DFT, 2 runs (106 atoms): 303 to 334 s each on one shared H100.", "saddles from proposed paths, in r²SCAN at the searches' cutoff, in our DFT code (106 atoms): 114 s on one H100.", "single points in r²SCAN, with the search for lower states, in our DFT code, 6 runs (105 to 106 atoms): 80 to 827 s each on 8 vCPUs (AMD EPYC 9755).", "single points in r²SCAN, then r²SCAN+rVV10, then PBEsol, with the search for lower states, in our DFT code, 6 runs (106 atoms): 159 to 346 s each on 8 vCPUs (AMD EPYC 9755).", "single points in HSE06, then DD-PBE0, with the search for lower states, in our DFT code, 6 runs (106 atoms): 28 to 42 s each on one H100.", "relaxations of the film with the guest taken out, in r²SCAN at the searches' cutoff, in our DFT code, 2 runs (105 atoms): 211 to 253 s each on 4 vCPUs (AMD EPYC 9755)."]}